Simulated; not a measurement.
{"formula": "Y6BiAs3P2", "space_group": "C2/m", "property": "Bader charges", "method": {"name": "r²SCAN+rVV10, with Bader's analysis of the density", "program": "our DFT code", "known_error": "In our tests on over 100 crystals, our DFT code's and VASP's mean charges of an element differed by 0.01 e in the median, and by about 0.3 e at most, in perchlorates, where our DFT code's match a calculation with all the electrons."}, "notes": ["Sites are numbered by element in the order of the structure's list, and are given only where an element's atoms differ by 0.05 e or more.", "A Bader charge is not an oxidation state: in a salt it's usually smaller, and in an alloy it also counts how the atoms share the space.", "Our own script averages the atoms' charges, and gives any maximum of the density on a bond between two like atoms of a non-metal or metalloid to those atoms.", "Electrons between the atoms, as in an electride, count as an atom's unless the density has a maximum there.", "The values leave out spin–orbit coupling."], "structure": {"cell": {"a": 17.982, "b": 4.119, "c": 8.293, "beta": 103.09}, "sites": [["Y", "4i", 0.1695, 0, 0.5803], ["Y", "4i", 0.1738, 0, 0.0929], ["Y", "4i", 0.4969, 0, 0.7324], ["Bi", "2a", 0, 0, 0], ["As", "2c", 0, 0, 0.5], ["As", "4i", 0.3353, 0, 0.1686], ["P", "4i", 0.3318, 0, 0.6637]], "relaxed_in": "r²SCAN+rVV10", "starting_structure": "a calculated one from the Alexandria database"}, "values": {"mean_charges_e": {"Y": 1.81, "Bi": -1.57, "As": -1.83, "P": -1.9}, "charges_of_unlike_sites_e": {"Y1": 1.85, "Y2": 1.82, "Y3": 1.76}, "mean_basin_volumes_Å3": {"Y": 15.7, "Bi": 39.1, "As": 33.8, "P": 32.5}}, "ground_state": {"method": "r²SCAN+rVV10", "program": "our DFT code", "energy_above_hull_meV_per_atom": 41, "magnetic_order": "none"}, "run_times": {"this_property": ["Our DFT code, r²SCAN+rVV10 single point with Bader charges (12 atoms, 288 k-points): 20 s on 16 vCPUs (AMD EPYC)."]}}